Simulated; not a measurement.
{"formula": "Cs3CrH6", "space_group": "Fm-3m", "property": "effective masses", "method": {"name": "r²SCAN without spin–orbit coupling or phonons, as the bare bands' conductivity masses, averaged over each edge's carriers at 300 K", "program": "The DFT code and BoltzTraP2 26.3.1", "known_error": "We have no test on magnets or on bands as narrow as its holes', whose masses depend strongly on the functional, and whose real carriers often hop as small polarons."}, "notes": ["The distance to the next band is the least at one k-point, among the states within 0.1 eV of the edge.", "The masses are averaged over magnetic domains.", "Spin–orbit coupling splits a degenerate valence top, and in our tests on nine cubic crystals made the holes' density-of-states mass 1.8 times lighter.", "The moments are held in their order, which a real crystal may have lost at 300 K. Another order, even of nearly the same energy, can halve or double a heavy mass.", "Values are capped at 50 mₑ. A heavier mass is only rough, and the interpolation's noise can make it far too light.", "The remaining notes are on the crystal's structure and ground state.", "r²SCAN can choose the wrong magnetic order, or give one to a crystal that really has none."], "caution": "The crystal's structure or ground state is in some doubt; see the notes after the results.", "structure": {"cell": {"a": 9.239}, "sites": [["Cs", "4a", 0, 0, 0], ["Cs", "8c", 0.25, 0.25, 0.25], ["Cr", "4b", 0.5, 0.5, 0.5], ["H", "24e", 0.3105, 0, 0]], "relaxed_in": "r²SCAN", "starting_structure": "a calculated one from the Alexandria database"}, "values": {"electron_mass_mₑ": 0.62, "electron_density_of_states_mass_mₑ": 1.3, "effective_density_of_conduction_states_at_300_K_per_cm3": 3.5e+19, "distance_to_the_next_conduction_band_of_its_spin_eV": 0.53, "hole_mass_mₑ": "over 50", "hole_density_of_states_mass_mₑ": 41, "effective_density_of_valence_states_at_300_K_per_cm3": 6.7e+21, "distance_to_the_next_valence_band_of_its_spin_eV": 0.0}, "ground_state": {"method": "r²SCAN", "program": "dft", "energy_above_hull_meV_per_atom": 0, "magnetic_order": "antiferromagnetic"}, "notes_on_the_results": {"notes": ["Holes: 160 mₑ in all directions. Their density-of-states mass, with all bands and valleys, is 41.4 mₑ. Two bands of one spin meet at the edge, to within 5 meV.", "The magnetic cell is twice as large as the crystal's primitive cell. That folds the bands, so the next band can be the same one, brought from another wavevector.", "The remaining notes are on the crystal's structure and ground state.", "Without a U, the gap in r²SCAN of a compound with moments on an open d shell can be several times too narrow."]}, "run_times": {"this_property": ["r²SCAN single point with band energies, 6 runs (20 atoms, 108 k-points, spin-polarised): from 10 s (bands at 1 k-point) to 57 s (bands at 102 k-points) on 16 vCPUs (Intel Xeon), summing to 3.2 min.", "BoltzTraP2, band interpolation and Boltzmann transport (20 atoms, 10 bands, 227 irreducible k-points): 4 s on 4 vCPUs (AMD EPYC).", "Together these used 52 vCPU-minutes."]}}